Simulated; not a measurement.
{"material": "amorphous Tm₀.₈Ti₀.₂O₁.₆ on GaN", "family": "amorphous insulators on GaN and silicon carbide", "design": {"channel": "GaN", "host": "Tm", "guest": "Ti", "share": 0.2, "nitrogen": 0}, "what": "one periodic stack of amorphous Tm₀.₈Ti₀.₂O₁.₆ and GaN(0001), with two interfaces", "formula": "Ga120Ti8Tm32H18N120O73", "method": "Quenched from the melt with the learned potential PET-MAD, and partly relaxed in r²SCAN (our DFT code) with the channel's inner planes held. The barriers use this stack's line-up, HSE06 edges for the channel, and dielectric-dependent PBE0 edges for the vibrating glass. The channel is two mirrored halves, whose backs are capped with hydrogen and face each other across a gap.", "check_against_measurements": {"summary": "Barriers for holes were compared with 18 photoemission values from three groups, mostly of simple oxides on GaN. A change of insulator within one group's values was 0.63 eV off, against 1.03 eV for predicting no change, but among the metal oxides alone it was hardly better than predicting no change. Barriers for electrons failed the same check (1.6 eV off, no better than no change), and oxynitrides, the interface's own dipole and the other properties are unchecked.", "properties": {"barrier for holes": {"bar": "missed, with an error in a change of 0.63 eV, where 0.5 was allowed and predicting no change gives 1.03", "least_change_taken_as_resolved": "0.65 eV"}}, "failed": {"barrier for electrons": "an error in a change of 1.63 eV, against a bar of 0.50 and 1.60 for predicting no change"}}, "known_limit": "Against 12 measured cases on GaN and SiC, ten of this method's conduction edges were within about 0.8 eV, as often high as low. MgO's was about 3 eV too low, and that of an oxide of Al and Ti 1.5 eV too high. So a change in the barrier for electrons between insulators was no better than predicting none. Where our DFT code holds a lanthanide's 4f shell in the core, it uses pslibrary's PAW files with an added f projector. That projector was set by agreement with VASP, so a repeat in VASP isn't wholly independent.", "caveats": ["The learned potential treated Tm as Lu. DFT has Tm with its 4f shell in the core, so the edges leave out any 4f levels.", "By our own rule, a cell is partly crystallised if its cations' strongest Bragg peak is over half a perfect crystal's. Glassy ones have 0.15 to 0.4 of it, and some lie between.", "The hybrid's gaps of these glasses can miss those of real films by about 2 eV either way. Silica's is 9.9 eV against a measured 8.9 (Afanas'ev and Stesmans, 2000), and MgO's barriers on GaN are 2.3 eV for holes and 0.1 for electrons, against a measured 1.2 and 2.8 (Supardan and colleagues, 2019)."], "quench_ps": 13.8, "partly_crystallised": false, "strongest_bragg_peak_of_the_cations": 0.247, "barriers_ev": {"electrons": 0.886, "holes": 1.558}, "r2scan_gap_at_one_k_point_ev": 2.329, "largest_force_left_ev_angstrom": 0.058, "structure_from_learned_potential": {"lattice_angstrom": [[9.567, 5.524, 0.0], [-9.567, 5.524, 0.0], [0.0, 0.0, 44.88]], "sites_fractional": [["Ga", 0.9968, 0.5051, 0.6253], ["Ga", 0.162, 0.8356, 0.6249], ["Ga", 0.9983, 0.9998, 0.6255], ["Ga", 0.1698, 0.338, 0.6247], ["Ga", 0.3332, 0.6714, 0.6242], ["Ga", 0.3337, 0.1728, 0.6259], ["Ga", 0.5031, 0.5081, 0.6251], ["Ga", 0.6669, 0.8404, 0.6235], ["Ga", 0.5002, 0.0064, 0.6244], ["Ga", 0.6634, 0.3351, 0.6257], ["Ga", 0.8327, 0.6698, 0.6237], ["Ga", 0.8346, 0.1704, 0.6254], ["N", 0.1641, 0.669, 0.6105], ["N", 0.3316, 0.0045, 0.6116], ["N", 0.1673, 0.17, 0.6113], ["N", 0.3347, 0.5048, 0.6107], ["N", 0.4985, 0.8389, 0.6104], ["N", 0.5, 0.3388, 0.6111], ["N", 0.6672, 0.6729, 0.6101], ["N", 0.8343, 0.0056, 0.6102], ["N", 0.668, 0.1707, 0.6109], ["N", 0.8294, 0.5001, 0.6109], ["N", 0.9984, 0.8352, 0.6098], ["N", 0.0015, 0.3386, 0.6117], ["Ga", 0.1661, 0.6669, 0.5673], ["Ga", 0.3329, 0.0005, 0.5676], ["Ga", 0.1668, 0.1668, 0.5676], ["Ga", 0.3337, 0.5004, 0.5672], ["Ga", 0.4998, 0.8341, 0.567], ["Ga", 0.5001, 0.334, 0.5676], ["Ga", 0.6667, 0.6673, 0.567], ["Ga", 0.8339, 0.0009, 0.5672], ["Ga", 0.6672, 0.1673, 0.5674], ["Ga", 0.8327, 0.4996, 0.5673], ["Ga", 1.0, 0.8338, 0.567], ["Ga", 0.0002, 0.334, 0.5677], ["N", 0.0, 0.5, 0.553], ["N", 0.1667, 0.8333, 0.553], ["N", 0.0, 0.0, 0.553], ["N", 0.1667, 0.3333, 0.553], ["N", 0.3333, 0.6667, 0.553], ["N", 0.3333, 0.1667, 0.553], ["N", 0.5, 0.5, 0.553], ["N", 0.6667, 0.8333, 0.553], ["N", 0.5, 0.0, 0.553], ["N", 0.6667, 0.3333, 0.553], ["N", 0.8333, 0.6667, 0.553], ["N", 0.8333, 0.1667, 0.553], ["Ga", 0.0, 0.5, 0.5094], ["Ga", 0.1667, 0.8333, 0.5094], ["Ga", 0.0, 0.0, 0.5094], ["Ga", 0.1667, 0.3333, 0.5094], ["Ga", 0.3333, 0.6667, 0.5094], ["Ga", 0.3333, 0.1667, 0.5094], ["Ga", 0.5, 0.5, 0.5094], ["Ga", 0.6667, 0.8333, 0.5094], ["Ga", 0.5, 0.0, 0.5094], ["Ga", 0.6667, 0.3333, 0.5094], ["Ga", 0.8333, 0.6667, 0.5094], ["Ga", 0.8333, 0.1667, 0.5094], ["N", 0.1667, 0.6667, 0.4952], ["N", 0.3333, 1.0, 0.4952], ["N", 0.1667, 0.1667, 0.4952], ["N", 0.3333, 0.5, 0.4952], ["N", 0.5, 0.8333, 0.4952], ["N", 0.5, 0.3333, 0.4952], ["N", 0.6667, 0.6667, 0.4952], ["N", 0.8333, 1.0, 0.4952], ["N", 0.6667, 0.1667, 0.4952], ["N", 0.8333, 0.5, 0.4952], ["N", 0.0, 0.8333, 0.4952], ["N", 1.0, 0.3333, 0.4952], ["Ga", 0.1667, 0.6667, 0.4516], ["Ga", 0.3333, 1.0, 0.4516], ["Ga", 0.1667, 0.1667, 0.4516], ["Ga", 0.3333, 0.5, 0.4516], ["Ga", 0.5, 0.8333, 0.4516], ["Ga", 0.5, 0.3333, 0.4516], ["Ga", 0.6667, 0.6667, 0.4516], ["Ga", 0.8333, 1.0, 0.4516], ["Ga", 0.6667, 0.1667, 0.4516], ["Ga", 0.8333, 0.5, 0.4516], ["Ga", 0.0, 0.8333, 0.4516], ["Ga", 1.0, 0.3333, 0.4516], ["N", 0.0, 0.5, 0.4373], ["N", 0.1667, 0.8333, 0.4373], ["N", 0.0, 0.0, 0.4373], ["N", 0.1667, 0.3333, 0.4373], ["N", 0.3333, 0.6667, 0.4373], ["N", 0.3333, 0.1667, 0.4373], ["N", 0.5, 0.5, 0.4373], ["N", 0.6667, 0.8333, 0.4373], ["N", 0.5, 0.0, 0.4373], ["N", 0.6667, 0.3333, 0.4373], ["N", 0.8333, 0.6667, 0.4373], ["N", 0.8333, 0.1667, 0.4373], ["Ga", 0.0, 0.5, 0.3937], ["Ga", 0.1667, 0.8333, 0.3937], ["Ga", 0.0, 0.0, 0.3937], ["Ga", 0.1667, 0.3333, 0.3937], ["Ga", 0.3333, 0.6667, 0.3937], ["Ga", 0.3333, 0.1667, 0.3937], ["Ga", 0.5, 0.5, 0.3937], ["Ga", 0.6667, 0.8333, 0.3937], ["Ga", 0.5, 0.0, 0.3937], ["Ga", 0.6667, 0.3333, 0.3937], ["Ga", 0.8333, 0.6667, 0.3937], ["Ga", 0.8333, 0.1667, 0.3937], ["N", 0.1667, 0.6667, 0.3794], ["N", 0.3333, 1.0, 0.3794], ["N", 0.1667, 0.1667, 0.3794], ["N", 0.3333, 0.5, 0.3794], ["N", 0.5, 0.8333, 0.3794], ["N", 0.5, 0.3333, 0.3794], ["N", 0.6667, 0.6667, 0.3794], ["N", 0.8333, 1.0, 0.3794], ["N", 0.6667, 0.1667, 0.3794], ["N", 0.8333, 0.5, 0.3794], ["N", 0.0, 0.8333, 0.3794], ["N", 1.0, 0.3333, 0.3794], ["H", 0.3333, 1.0, 0.3567], ["H", 0.1667, 0.1667, 0.3567], ["H", 0.3333, 0.5, 0.3567], ["H", 0.5, 0.8333, 0.3567], ["H", 0.6667, 0.6667, 0.3567], ["H", 0.6667, 0.1667, 0.3567], ["H", 0.8333, 0.5, 0.3567], ["H", 0.0, 0.8333, 0.3567], ["H", 1.0, 0.3333, 0.3567], ["Ga", 0.9983, 0.4989, 0.0005], ["Ga", 0.1634, 0.8318, 0.9989], ["Ga", 0.0012, 0.0014, 0.997], ["Ga", 0.1693, 0.3397, 0.9982], ["Ga", 0.3279, 0.6653, 0.0011], ["Ga", 0.3292, 0.1664, 0.0015], ["Ga", 0.5032, 0.5038, 0.0006], ["Ga", 0.6655, 0.8312, 0.9998], ["Ga", 0.4978, 0.9973, 0.9999], ["Ga", 0.6646, 0.332, 0.0003], ["Ga", 0.8355, 0.6674, 0.0023], ["Ga", 0.8352, 0.1658, 0.0001], ["N", 0.1622, 0.6671, 0.0149], ["N", 0.3305, 0.9976, 0.0137], ["N", 0.1629, 0.1701, 0.0138], ["N", 0.3347, 0.5013, 0.0141], ["N", 0.4982, 0.8311, 0.0144], ["N", 0.4988, 0.3333, 0.0146], ["N", 0.669, 0.668, 0.0152], ["N", 0.8337, 0.9981, 0.0133], ["N", 0.6665, 0.1651, 0.0139], ["N", 0.8312, 0.497, 0.0146], ["N", 0.0015, 0.8377, 0.0142], ["N", 0.0007, 0.3343, 0.014], ["Ga", 0.1661, 0.6672, 0.0581], ["Ga", 0.3329, 0.9992, 0.0576], ["Ga", 0.1653, 0.1671, 0.0573], ["Ga", 0.3333, 0.4996, 0.0577], ["Ga", 0.5001, 0.8331, 0.0578], ["Ga", 0.5, 0.3335, 0.0579], ["Ga", 0.6669, 0.6671, 0.0583], ["Ga", 0.8339, 0.9994, 0.0572], ["Ga", 0.6668, 0.1664, 0.0576], ["Ga", 0.8331, 0.4992, 0.0581], ["Ga", 0.001, 0.8351, 0.0576], ["Ga", 0.0005, 0.3335, 0.0576], ["N", 0.0, 0.5, 0.0721], ["N", 0.1667, 0.8333, 0.0721], ["N", 0.0, 0.0, 0.0721], ["N", 0.1667, 0.3333, 0.0721], ["N", 0.3333, 0.6667, 0.0721], ["N", 0.3333, 0.1667, 0.0721], ["N", 0.5, 0.5, 0.0721], ["N", 0.6667, 0.8333, 0.0721], ["N", 0.5, 0.0, 0.0721], ["N", 0.6667, 0.3333, 0.0721], ["N", 0.8333, 0.6667, 0.0721], ["N", 0.8333, 0.1667, 0.0721], ["Ga", 0.0, 0.5, 0.1157], ["Ga", 0.1667, 0.8333, 0.1157], ["Ga", 0.0, 0.0, 0.1157], ["Ga", 0.1667, 0.3333, 0.1157], ["Ga", 0.3333, 0.6667, 0.1157], ["Ga", 0.3333, 0.1667, 0.1157], ["Ga", 0.5, 0.5, 0.1157], ["Ga", 0.6667, 0.8333, 0.1157], ["Ga", 0.5, 0.0, 0.1157], ["Ga", 0.6667, 0.3333, 0.1157], ["Ga", 0.8333, 0.6667, 0.1157], ["Ga", 0.8333, 0.1667, 0.1157], ["N", 0.1667, 0.6667, 0.13], ["N", 0.3333, 1.0, 0.13], ["N", 0.1667, 0.1667, 0.13], ["N", 0.3333, 0.5, 0.13], ["N", 0.5, 0.8333, 0.13], ["N", 0.5, 0.3333, 0.13], ["N", 0.6667, 0.6667, 0.13], ["N", 0.8333, 1.0, 0.13], ["N", 0.6667, 0.1667, 0.13], ["N", 0.8333, 0.5, 0.13], ["N", 0.0, 0.8333, 0.13], ["N", 1.0, 0.3333, 0.13], ["Ga", 0.1667, 0.6667, 0.1736], ["Ga", 0.3333, 1.0, 0.1736], ["Ga", 0.1667, 0.1667, 0.1736], ["Ga", 0.3333, 0.5, 0.1736], ["Ga", 0.5, 0.8333, 0.1736], ["Ga", 0.5, 0.3333, 0.1736], ["Ga", 0.6667, 0.6667, 0.1736], ["Ga", 0.8333, 1.0, 0.1736], ["Ga", 0.6667, 0.1667, 0.1736], ["Ga", 0.8333, 0.5, 0.1736], ["Ga", 0.0, 0.8333, 0.1736], ["Ga", 1.0, 0.3333, 0.1736], ["N", 0.0, 0.5, 0.1879], ["N", 0.1667, 0.8333, 0.1879], ["N", 0.0, 0.0, 0.1879], ["N", 0.1667, 0.3333, 0.1879], ["N", 0.3333, 0.6667, 0.1879], ["N", 0.3333, 0.1667, 0.1879], ["N", 0.5, 0.5, 0.1879], ["N", 0.6667, 0.8333, 0.1879], ["N", 0.5, 0.0, 0.1879], ["N", 0.6667, 0.3333, 0.1879], ["N", 0.8333, 0.6667, 0.1879], ["N", 0.8333, 0.1667, 0.1879], ["Ga", 0.0, 0.5, 0.2315], ["Ga", 0.1667, 0.8333, 0.2315], ["Ga", 0.0, 0.0, 0.2315], ["Ga", 0.1667, 0.3333, 0.2315], ["Ga", 0.3333, 0.6667, 0.2315], ["Ga", 0.3333, 0.1667, 0.2315], ["Ga", 0.5, 0.5, 0.2315], ["Ga", 0.6667, 0.8333, 0.2315], ["Ga", 0.5, 0.0, 0.2315], ["Ga", 0.6667, 0.3333, 0.2315], ["Ga", 0.8333, 0.6667, 0.2315], ["Ga", 0.8333, 0.1667, 0.2315], ["N", 0.1667, 0.6667, 0.2457], ["N", 0.3333, 1.0, 0.2457], ["N", 0.1667, 0.1667, 0.2457], ["N", 0.3333, 0.5, 0.2457], ["N", 0.5, 0.8333, 0.2457], ["N", 0.5, 0.3333, 0.2457], ["N", 0.6667, 0.6667, 0.2457], ["N", 0.8333, 1.0, 0.2457], ["N", 0.6667, 0.1667, 0.2457], ["N", 0.8333, 0.5, 0.2457], ["N", 0.0, 0.8333, 0.2457], ["N", 1.0, 0.3333, 0.2457], ["H", 0.3333, 1.0, 0.2685], ["H", 0.1667, 0.1667, 0.2685], ["H", 0.3333, 0.5, 0.2685], ["H", 0.5, 0.8333, 0.2685], ["H", 0.6667, 0.6667, 0.2685], ["H", 0.6667, 0.1667, 0.2685], ["H", 0.8333, 0.5, 0.2685], ["H", 0.0, 0.8333, 0.2685], ["H", 1.0, 0.3333, 0.2685], ["O", 0.6615, 0.8489, 0.6645], ["Tm", 0.9929, 0.9895, 0.8681], ["O", 0.6374, 0.1618, 0.7179], ["Tm", 0.6758, 0.0061, 0.6933], ["O", 0.3337, 0.775, 0.7686], ["Tm", 0.8217, 0.3475, 0.6965], ["O", 0.5567, 0.4755, 0.9007], ["O", 0.1866, 0.7339, 0.8304], ["O", 0.8438, 0.1672, 0.9587], ["O", 0.7871, 0.8509, 0.7817], ["O", 0.995, 0.9977, 0.6652], ["O", 0.4992, 0.0194, 0.6666], ["Tm", 0.663, 0.4829, 0.7491], ["O", 0.9538, 0.7884, 0.8332], ["O", 0.3631, 0.2045, 0.6675], ["O", 0.1251, 0.6473, 0.9105], ["Tm", 0.3206, 0.2319, 0.8686], ["Tm", 0.3669, 0.3872, 0.6958], ["O", 0.8649, 0.072, 0.8915], ["O", 0.2458, 0.3076, 0.7871], ["O", 0.1358, 0.8206, 0.9567], ["Tm", 0.9799, 0.7064, 0.6966], ["O", 0.8309, 0.513, 0.7222], ["O", 0.5821, 0.5997, 0.7289], ["O", 0.3563, 0.0418, 0.7794], ["Tm", 0.7117, 0.4574, 0.8743], ["O", 0.3965, 0.9987, 0.8355], ["O", 0.5278, 0.5097, 0.9599], ["Ti", 0.6822, 0.9294, 0.8745], ["O", 0.6993, 0.0963, 0.8501], ["O", 0.7168, 0.2785, 0.8941], ["O", 0.2907, 0.5104, 0.7267], ["O", 0.6475, 0.3091, 0.6671], ["Tm", 0.3256, 0.8478, 0.6888], ["Tm", 0.1107, 0.3443, 0.7526], ["Ti", 0.4904, 0.1825, 0.6913], ["O", 0.7923, 0.9058, 0.8406], ["O", 0.165, 0.3676, 0.9568], ["O", 0.6499, 0.8048, 0.9589], ["Tm", 0.0139, 0.1844, 0.9315], ["O", 0.1815, 0.2204, 0.724], ["Ti", 0.9126, 0.9415, 0.7523], ["Tm", 0.522, 0.0985, 0.8739], ["O", 0.3462, 0.5978, 0.9094], ["O", 0.8654, 0.6177, 0.9046], ["O", 0.9977, 0.3372, 0.7147], ["O", 0.5159, 0.5329, 0.6661], ["Tm", 0.4804, 0.6002, 0.8754], ["O", 0.5024, 0.3267, 0.7799], ["Tm", 0.6978, 0.664, 0.9338], ["Tm", 0.3107, 0.1735, 0.7532], ["Tm", 0.0125, 0.1554, 0.6912], ["O", 0.0658, 0.4947, 0.7749], ["O", 0.0918, 0.0182, 0.7765], ["Tm", 0.4842, 0.8035, 0.9357], ["O", 0.5006, 0.8531, 0.7201], ["O", 0.3022, 0.6623, 0.9605], ["O", 0.0211, 0.0173, 0.9557], ["Ti", 0.1496, 0.6693, 0.7589], ["O", 0.5121, 0.7958, 0.8551], ["O", 0.4603, 0.6379, 0.7953], ["O", 0.0897, 0.8864, 0.8891], ["O", 0.5054, 0.9863, 0.959], ["Tm", 0.8994, 0.2805, 0.87], ["O", 0.9622, 0.1499, 0.7766], ["O", 0.6575, 0.7796, 0.8989], ["O", 0.5322, 0.2868, 0.847], ["O", 0.4861, 0.3097, 0.7197], ["O", 0.3539, 0.0297, 0.717], ["Tm", 0.4068, 0.8093, 0.8175], ["O", 0.3216, 0.6786, 0.6649], ["Tm", 0.484, 0.9959, 0.7499], ["O", 0.8526, 0.6643, 0.9613], ["O", 0.3497, 0.4166, 0.8496], ["Tm", 0.7863, 0.0922, 0.807], ["Ti", 0.1808, 0.5207, 0.9305], ["O", 0.8388, 0.1751, 0.6672], ["Tm", 0.4705, 0.4643, 0.8107], ["O", 0.4, 0.1501, 0.9033], ["Ti", 0.0971, 0.1652, 0.8053], ["Tm", 0.6895, 0.7042, 0.6885], ["Tm", 0.9077, 0.5096, 0.8034], ["Tm", 0.4613, 0.6787, 0.7495], ["O", 0.6484, 0.6066, 0.8422], ["O", 0.9946, 0.2003, 0.834], ["O", 0.5784, 0.993, 0.791], ["Tm", 0.6766, 0.159, 0.9371], ["O", 0.153, 0.6836, 0.7173], ["O", 0.8261, 0.6655, 0.6646], ["O", 0.984, 0.5082, 0.667], ["O", 0.1467, 0.1513, 0.8986], ["O", 0.0033, 0.5135, 0.9585], ["Tm", 0.0581, 0.6956, 0.8701], ["Ti", 0.9951, 0.6526, 0.9386], ["Tm", 0.1867, 0.009, 0.9299], ["O", 0.1826, 0.3488, 0.6669], ["O", 0.3181, 0.1674, 0.9609], ["Tm", 0.5426, 0.1823, 0.8071], ["O", 0.9038, 0.4827, 0.8507], ["O", 0.0501, 0.3709, 0.9049], ["Tm", 0.1592, 0.5132, 0.6893], ["O", 0.0549, 0.7341, 0.777], ["O", 0.769, 0.2871, 0.7994], ["O", 0.8409, 0.0144, 0.7231], ["O", 0.9031, 0.8129, 0.7257], ["O", 0.5772, 0.9784, 0.9029], ["Ti", 0.7852, 0.7442, 0.8177], ["O", 0.7566, 0.5827, 0.7921], ["Tm", 0.4848, 0.324, 0.938], ["O", 0.152, 0.8268, 0.6658], ["O", 0.1677, 0.0869, 0.835], ["O", 0.648, 0.3126, 0.9588], ["Tm", 0.1791, 0.9115, 0.8099]]}, "structure_after_r2scan": {"lattice_angstrom": [[9.567, 5.524, 0.0], [-9.567, 5.524, 0.0], [0.0, 0.0, 44.88]], "sites_fractional": [["Ga", 0.9973, 0.5038, 0.6256], ["Ga", 0.1622, 0.834, 0.625], ["Ga", 0.998, 0.9969, 0.6255], ["Ga", 0.171, 0.3365, 0.6248], ["Ga", 0.3336, 0.67, 0.6241], ["Ga", 0.3344, 0.1715, 0.6261], ["Ga", 0.5039, 0.5071, 0.6252], ["Ga", 0.6672, 0.8385, 0.6233], ["Ga", 0.5011, 0.0049, 0.6243], ["Ga", 0.6641, 0.3336, 0.6258], ["Ga", 0.833, 0.6681, 0.6238], ["Ga", 0.8357, 0.1691, 0.6254], ["N", 0.1644, 0.6677, 0.6106], ["N", 0.3323, 0.0034, 0.6117], ["N", 0.1676, 0.1681, 0.6115], ["N", 0.3356, 0.5035, 0.6108], ["N", 0.499, 0.8376, 0.6103], ["N", 0.5007, 0.3376, 0.6113], ["N", 0.6681, 0.6716, 0.6101], ["N", 0.8349, 0.0043, 0.6102], ["N", 0.6689, 0.1697, 0.611], ["N", 0.83, 0.4986, 0.611], ["N", 0.9988, 0.8331, 0.6098], ["N", 0.0028, 0.3377, 0.6119], ["Ga", 0.166, 0.6667, 0.5674], ["Ga", 0.3329, 0.0005, 0.5677], ["Ga", 0.1669, 0.1666, 0.5678], ["Ga", 0.3338, 0.5004, 0.5673], ["Ga", 0.4998, 0.834, 0.567], ["Ga", 0.5002, 0.3339, 0.5677], ["Ga", 0.6669, 0.6671, 0.567], ["Ga", 0.834, 0.0009, 0.5672], ["Ga", 0.6674, 0.1672, 0.5675], ["Ga", 0.8328, 0.4995, 0.5674], ["Ga", 1.0, 0.8335, 0.567], ["Ga", 0.0005, 0.334, 0.5678], ["N", 0.0, 0.5, 0.553], ["N", 0.1667, 0.8333, 0.553], ["N", 0.0, 0.0, 0.553], ["N", 0.1667, 0.3333, 0.553], ["N", 0.3333, 0.6667, 0.553], ["N", 0.3333, 0.1667, 0.553], ["N", 0.5, 0.5, 0.553], ["N", 0.6667, 0.8333, 0.553], ["N", 0.5, 0.0, 0.553], ["N", 0.6667, 0.3333, 0.553], ["N", 0.8333, 0.6667, 0.553], ["N", 0.8333, 0.1667, 0.553], ["Ga", 0.0, 0.5, 0.5094], ["Ga", 0.1667, 0.8333, 0.5094], ["Ga", 0.0, 0.0, 0.5094], ["Ga", 0.1667, 0.3333, 0.5094], ["Ga", 0.3333, 0.6667, 0.5094], ["Ga", 0.3333, 0.1667, 0.5094], ["Ga", 0.5, 0.5, 0.5094], ["Ga", 0.6667, 0.8333, 0.5094], ["Ga", 0.5, 0.0, 0.5094], ["Ga", 0.6667, 0.3333, 0.5094], ["Ga", 0.8333, 0.6667, 0.5094], ["Ga", 0.8333, 0.1667, 0.5094], ["N", 0.1667, 0.6667, 0.4952], ["N", 0.3333, 1.0, 0.4952], ["N", 0.1667, 0.1667, 0.4952], ["N", 0.3333, 0.5, 0.4952], ["N", 0.5, 0.8333, 0.4952], ["N", 0.5, 0.3333, 0.4952], ["N", 0.6667, 0.6667, 0.4952], ["N", 0.8333, 1.0, 0.4952], ["N", 0.6667, 0.1667, 0.4952], ["N", 0.8333, 0.5, 0.4952], ["N", 0.0, 0.8333, 0.4952], ["N", 1.0, 0.3333, 0.4952], ["Ga", 0.1667, 0.6667, 0.4516], ["Ga", 0.3333, 1.0, 0.4516], ["Ga", 0.1667, 0.1667, 0.4516], ["Ga", 0.3333, 0.5, 0.4516], ["Ga", 0.5, 0.8333, 0.4516], ["Ga", 0.5, 0.3333, 0.4516], ["Ga", 0.6667, 0.6667, 0.4516], ["Ga", 0.8333, 1.0, 0.4516], ["Ga", 0.6667, 0.1667, 0.4516], ["Ga", 0.8333, 0.5, 0.4516], ["Ga", 0.0, 0.8333, 0.4516], ["Ga", 1.0, 0.3333, 0.4516], ["N", 0.0, 0.5, 0.4373], ["N", 0.1667, 0.8333, 0.4373], ["N", 0.0, 0.0, 0.4373], ["N", 0.1667, 0.3333, 0.4373], ["N", 0.3333, 0.6667, 0.4373], ["N", 0.3333, 0.1667, 0.4373], ["N", 0.5, 0.5, 0.4373], ["N", 0.6667, 0.8333, 0.4373], ["N", 0.5, 0.0, 0.4373], ["N", 0.6667, 0.3333, 0.4373], ["N", 0.8333, 0.6667, 0.4373], ["N", 0.8333, 0.1667, 0.4373], ["Ga", 0.0, 0.5, 0.3937], ["Ga", 0.1667, 0.8333, 0.3937], ["Ga", 0.0, 0.0, 0.3937], ["Ga", 0.1667, 0.3333, 0.3937], ["Ga", 0.3333, 0.6667, 0.3937], ["Ga", 0.3333, 0.1667, 0.3937], ["Ga", 0.5, 0.5, 0.3937], ["Ga", 0.6667, 0.8333, 0.3937], ["Ga", 0.5, 0.0, 0.3937], ["Ga", 0.6667, 0.3333, 0.3937], ["Ga", 0.8333, 0.6667, 0.3937], ["Ga", 0.8333, 0.1667, 0.3937], ["N", 0.1667, 0.6667, 0.3794], ["N", 0.3333, 1.0, 0.3794], ["N", 0.1667, 0.1667, 0.3794], ["N", 0.3333, 0.5, 0.3794], ["N", 0.5, 0.8333, 0.3794], ["N", 0.5, 0.3333, 0.3794], ["N", 0.6667, 0.6667, 0.3794], ["N", 0.8333, 1.0, 0.3794], ["N", 0.6667, 0.1667, 0.3794], ["N", 0.8333, 0.5, 0.3794], ["N", 0.0, 0.8333, 0.3794], ["N", 1.0, 0.3333, 0.3794], ["H", 0.3333, 1.0, 0.3567], ["H", 0.1667, 0.1667, 0.3567], ["H", 0.3333, 0.5, 0.3567], ["H", 0.5, 0.8333, 0.3567], ["H", 0.6667, 0.6667, 0.3567], ["H", 0.6667, 0.1667, 0.3567], ["H", 0.8333, 0.5, 0.3567], ["H", 0.0, 0.8333, 0.3567], ["H", 1.0, 0.3333, 0.3567], ["Ga", 0.9982, 0.4976, 0.0006], ["Ga", 0.1633, 0.8303, 0.9991], ["Ga", 0.0013, 0.0001, 0.9972], ["Ga", 0.169, 0.338, 0.9982], ["Ga", 0.3276, 0.6635, 0.001], ["Ga", 0.3288, 0.1642, 0.0017], ["Ga", 0.5034, 0.5015, 0.0007], ["Ga", 0.6655, 0.829, 0.9999], ["Ga", 0.4984, 0.9953, 0.9999], ["Ga", 0.6644, 0.3294, 0.0004], ["Ga", 0.8359, 0.6663, 0.0025], ["Ga", 0.8356, 0.1643, 0.0004], ["N", 0.1622, 0.6656, 0.0148], ["N", 0.3311, 0.996, 0.0137], ["N", 0.1631, 0.169, 0.0138], ["N", 0.3348, 0.4997, 0.014], ["N", 0.4981, 0.8289, 0.0145], ["N", 0.4988, 0.3311, 0.0147], ["N", 0.6692, 0.666, 0.0153], ["N", 0.8337, 0.9963, 0.0134], ["N", 0.6669, 0.1633, 0.0141], ["N", 0.8312, 0.4955, 0.0146], ["N", 0.002, 0.8367, 0.0143], ["N", 0.0011, 0.3334, 0.014], ["Ga", 0.166, 0.6671, 0.058], ["Ga", 0.3329, 0.9989, 0.0575], ["Ga", 0.1652, 0.1671, 0.0573], ["Ga", 0.3332, 0.4994, 0.0576], ["Ga", 0.5, 0.8328, 0.0577], ["Ga", 0.5001, 0.3333, 0.0579], ["Ga", 0.6669, 0.6668, 0.0583], ["Ga", 0.8339, 0.9991, 0.0572], ["Ga", 0.6668, 0.1661, 0.0576], ["Ga", 0.833, 0.499, 0.058], ["Ga", 0.001, 0.835, 0.0576], ["Ga", 0.0006, 0.3334, 0.0576], ["N", 0.0, 0.5, 0.0721], ["N", 0.1667, 0.8333, 0.0721], ["N", 0.0, 0.0, 0.0721], ["N", 0.1667, 0.3333, 0.0721], ["N", 0.3333, 0.6667, 0.0721], ["N", 0.3333, 0.1667, 0.0721], ["N", 0.5, 0.5, 0.0721], ["N", 0.6667, 0.8333, 0.0721], ["N", 0.5, 0.0, 0.0721], ["N", 0.6667, 0.3333, 0.0721], ["N", 0.8333, 0.6667, 0.0721], ["N", 0.8333, 0.1667, 0.0721], ["Ga", 0.0, 0.5, 0.1157], ["Ga", 0.1667, 0.8333, 0.1157], ["Ga", 0.0, 0.0, 0.1157], ["Ga", 0.1667, 0.3333, 0.1157], ["Ga", 0.3333, 0.6667, 0.1157], ["Ga", 0.3333, 0.1667, 0.1157], ["Ga", 0.5, 0.5, 0.1157], ["Ga", 0.6667, 0.8333, 0.1157], ["Ga", 0.5, 0.0, 0.1157], ["Ga", 0.6667, 0.3333, 0.1157], ["Ga", 0.8333, 0.6667, 0.1157], ["Ga", 0.8333, 0.1667, 0.1157], ["N", 0.1667, 0.6667, 0.13], ["N", 0.3333, 1.0, 0.13], ["N", 0.1667, 0.1667, 0.13], ["N", 0.3333, 0.5, 0.13], ["N", 0.5, 0.8333, 0.13], ["N", 0.5, 0.3333, 0.13], ["N", 0.6667, 0.6667, 0.13], ["N", 0.8333, 1.0, 0.13], ["N", 0.6667, 0.1667, 0.13], ["N", 0.8333, 0.5, 0.13], ["N", 0.0, 0.8333, 0.13], ["N", 1.0, 0.3333, 0.13], ["Ga", 0.1667, 0.6667, 0.1736], ["Ga", 0.3333, 1.0, 0.1736], ["Ga", 0.1667, 0.1667, 0.1736], ["Ga", 0.3333, 0.5, 0.1736], ["Ga", 0.5, 0.8333, 0.1736], ["Ga", 0.5, 0.3333, 0.1736], ["Ga", 0.6667, 0.6667, 0.1736], ["Ga", 0.8333, 1.0, 0.1736], ["Ga", 0.6667, 0.1667, 0.1736], ["Ga", 0.8333, 0.5, 0.1736], ["Ga", 0.0, 0.8333, 0.1736], ["Ga", 1.0, 0.3333, 0.1736], ["N", 0.0, 0.5, 0.1879], ["N", 0.1667, 0.8333, 0.1879], ["N", 0.0, 0.0, 0.1879], ["N", 0.1667, 0.3333, 0.1879], ["N", 0.3333, 0.6667, 0.1879], ["N", 0.3333, 0.1667, 0.1879], ["N", 0.5, 0.5, 0.1879], ["N", 0.6667, 0.8333, 0.1879], ["N", 0.5, 0.0, 0.1879], ["N", 0.6667, 0.3333, 0.1879], ["N", 0.8333, 0.6667, 0.1879], ["N", 0.8333, 0.1667, 0.1879], ["Ga", 0.0, 0.5, 0.2315], ["Ga", 0.1667, 0.8333, 0.2315], ["Ga", 0.0, 0.0, 0.2315], ["Ga", 0.1667, 0.3333, 0.2315], ["Ga", 0.3333, 0.6667, 0.2315], ["Ga", 0.3333, 0.1667, 0.2315], ["Ga", 0.5, 0.5, 0.2315], ["Ga", 0.6667, 0.8333, 0.2315], ["Ga", 0.5, 0.0, 0.2315], ["Ga", 0.6667, 0.3333, 0.2315], ["Ga", 0.8333, 0.6667, 0.2315], ["Ga", 0.8333, 0.1667, 0.2315], ["N", 0.1667, 0.6667, 0.2457], ["N", 0.3333, 1.0, 0.2457], ["N", 0.1667, 0.1667, 0.2457], ["N", 0.3333, 0.5, 0.2457], ["N", 0.5, 0.8333, 0.2457], ["N", 0.5, 0.3333, 0.2457], ["N", 0.6667, 0.6667, 0.2457], ["N", 0.8333, 1.0, 0.2457], ["N", 0.6667, 0.1667, 0.2457], ["N", 0.8333, 0.5, 0.2457], ["N", 0.0, 0.8333, 0.2457], ["N", 1.0, 0.3333, 0.2457], ["H", 0.3333, 1.0, 0.2685], ["H", 0.1667, 0.1667, 0.2685], ["H", 0.3333, 0.5, 0.2685], ["H", 0.5, 0.8333, 0.2685], ["H", 0.6667, 0.6667, 0.2685], ["H", 0.6667, 0.1667, 0.2685], ["H", 0.8333, 0.5, 0.2685], ["H", 0.0, 0.8333, 0.2685], ["H", 1.0, 0.3333, 0.2685], ["O", 0.6608, 0.8442, 0.6641], ["Tm", 0.9895, 0.9863, 0.8672], ["O", 0.6393, 0.1553, 0.718], ["Tm", 0.6769, 0.001, 0.693], ["O", 0.3343, 0.7667, 0.7688], ["Tm", 0.822, 0.3396, 0.6967], ["O", 0.5566, 0.4713, 0.9009], ["O", 0.1824, 0.7235, 0.8305], ["O", 0.8451, 0.1637, 0.9592], ["O", 0.7873, 0.8489, 0.7821], ["O", 0.9912, 0.9878, 0.6652], ["O", 0.5009, 0.0156, 0.6666], ["Tm", 0.6641, 0.4758, 0.7486], ["O", 0.9518, 0.7815, 0.8332], ["O", 0.3637, 0.1995, 0.6677], ["O", 0.1282, 0.6479, 0.9109], ["Tm", 0.3187, 0.2246, 0.8679], ["Tm", 0.3729, 0.3862, 0.6966], ["O", 0.8612, 0.0675, 0.8917], ["O", 0.2489, 0.2998, 0.7871], ["O", 0.136, 0.8178, 0.9571], ["Tm", 0.9796, 0.6982, 0.6964], ["O", 0.8345, 0.5062, 0.7227], ["O", 0.5756, 0.5859, 0.728], ["O", 0.3572, 0.0331, 0.7795], ["Tm", 0.7094, 0.4519, 0.8737], ["O", 0.394, 0.9884, 0.8354], ["O", 0.5302, 0.5032, 0.9603], ["Ti", 0.679, 0.9231, 0.8745], ["O", 0.6968, 0.089, 0.8497], ["O", 0.714, 0.2717, 0.8935], ["O", 0.29, 0.5035, 0.7271], ["O", 0.6491, 0.3052, 0.6672], ["Tm", 0.3259, 0.8443, 0.6887], ["Tm", 0.1119, 0.3372, 0.753], ["Ti", 0.4914, 0.1778, 0.6909], ["O", 0.7866, 0.8961, 0.8408], ["O", 0.1635, 0.3638, 0.9567], ["O", 0.6488, 0.7977, 0.9594], ["Tm", 0.0131, 0.1811, 0.9309], ["O", 0.1841, 0.2152, 0.7241], ["Ti", 0.9125, 0.9337, 0.7522], ["Tm", 0.5186, 0.0894, 0.8738], ["O", 0.3435, 0.5897, 0.9093], ["O", 0.8632, 0.6088, 0.905], ["O", 0.9987, 0.3297, 0.7148], ["O", 0.5184, 0.5301, 0.666], ["Tm", 0.4795, 0.5942, 0.8752], ["O", 0.506, 0.3162, 0.7794], ["Tm", 0.6977, 0.6573, 0.9336], ["Tm", 0.3135, 0.1643, 0.7526], ["Tm", 0.0166, 0.1499, 0.6911], ["O", 0.0696, 0.489, 0.7753], ["O", 0.0921, 0.0087, 0.7763], ["Tm", 0.4845, 0.7969, 0.9354], ["O", 0.502, 0.8462, 0.7199], ["O", 0.3017, 0.6577, 0.9606], ["O", 0.0217, 0.0159, 0.956], ["Ti", 0.1504, 0.6622, 0.7587], ["O", 0.5082, 0.7889, 0.8557], ["O", 0.4661, 0.6313, 0.7954], ["O", 0.0784, 0.8778, 0.8898], ["O", 0.5094, 0.9816, 0.9593], ["Tm", 0.8954, 0.274, 0.8692], ["O", 0.964, 0.1418, 0.7762], ["O", 0.6547, 0.7748, 0.8995], ["O", 0.5307, 0.2789, 0.8467], ["O", 0.4888, 0.3037, 0.7197], ["O", 0.3559, 0.0252, 0.7174], ["Tm", 0.4037, 0.7999, 0.8177], ["O", 0.3215, 0.6748, 0.6649], ["Tm", 0.4862, 0.989, 0.7499], ["O", 0.8543, 0.6633, 0.9616], ["O", 0.3529, 0.4113, 0.8491], ["Tm", 0.7859, 0.0729, 0.8071], ["Ti", 0.1789, 0.5166, 0.9305], ["O", 0.8414, 0.1714, 0.6673], ["Tm", 0.475, 0.4552, 0.8104], ["O", 0.3955, 0.1411, 0.9033], ["Ti", 0.0992, 0.1549, 0.8046], ["Tm", 0.6919, 0.7028, 0.6887], ["Tm", 0.9113, 0.5043, 0.8036], ["Tm", 0.4617, 0.6716, 0.7496], ["O", 0.6497, 0.5983, 0.843], ["O", 0.9938, 0.1829, 0.8342], ["O", 0.5774, 0.9845, 0.7915], ["Tm", 0.6788, 0.1539, 0.9367], ["O", 0.1552, 0.6786, 0.7171], ["O", 0.8257, 0.6605, 0.6646], ["O", 0.9837, 0.5041, 0.6675], ["O", 0.1447, 0.1456, 0.8982], ["O", 0.0029, 0.5107, 0.9587], ["Tm", 0.0547, 0.69, 0.8705], ["Ti", 0.995, 0.6496, 0.9388], ["Tm", 0.1844, 0.004, 0.9296], ["O", 0.1853, 0.3436, 0.6671], ["O", 0.3181, 0.1619, 0.9611], ["Tm", 0.5474, 0.1738, 0.8073], ["O", 0.9029, 0.4777, 0.8511], ["O", 0.0432, 0.3665, 0.9051], ["Tm", 0.1605, 0.5077, 0.6893], ["O", 0.0546, 0.7258, 0.7769], ["O", 0.7752, 0.2804, 0.8005], ["O", 0.8413, 0.0048, 0.7226], ["O", 0.8962, 0.7987, 0.7264], ["O", 0.575, 0.9721, 0.903], ["Ti", 0.7834, 0.7354, 0.8178], ["O", 0.754, 0.5744, 0.7924], ["Tm", 0.4849, 0.317, 0.9378], ["O", 0.1518, 0.8226, 0.6658], ["O", 0.1689, 0.0769, 0.8347], ["O", 0.6474, 0.3052, 0.9592], ["Tm", 0.1797, 0.904, 0.8096]]}, "definitions": "The barrier for holes is the channel's valence edge less the insulator's, and that for electrons is the insulator's conduction edge less the channel's. By our own rule, the glass's valence edge passes over one filled level for every 20 anions, which in oxides usually puts it 0.2 to 0.7 eV under the highest, and with nitrogen can put it further. Its conduction edge passes over up to as many empty levels that are spread over fewer than ten atoms.", "run_times": ["r²SCAN and HSE06 on the channel's crystal in our DFT code (4 atoms): 11 s on 16 vCPUs (Intel Xeon).", "melt, quench and vibrations of the glass with PET-MAD, 6 runs (104 atoms): 790 to 1,657 s each on 4 vCPUs (AMD EPYC, Intel Xeon).", "r²SCAN relaxation of the glass in our DFT code, 6 runs (104 atoms): 150 to 540 s each on 16 vCPUs (AMD EPYC, Intel Xeon).", "levels of the glass in our DFT code, once with HSE06 and twice with dielectric-dependent PBE0, 6 runs (104 atoms): 313 to 542 s each on 16 vCPUs (AMD EPYC, Intel Xeon).", "melt and quench of the insulator on the channel with PET-MAD, 10 runs (281 atoms): 773 to 3,051 s each on 16 vCPUs (AMD EPYC, Intel Xeon).", "r²SCAN relaxation of the stack in our DFT code, 10 runs (371 atoms): 393 to 1,721 s each on 16 vCPUs (AMD EPYC, Intel Xeon)."]}